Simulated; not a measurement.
{"formula": "La2Ni3AgGe4", "space_group": "P-4m2", "property": "electric field gradients and quadrupole couplings", "method": {"name": "r²SCAN", "program": "our DFT code", "known_error": "In our tests on 74 crystals, 83 quadrupole couplings of various elements lay typically 10% from the measured ones, and within 25% four times in five, though small ones can be far off."}, "notes": ["The gradients are for atoms at rest. Vzz is the tensor's principal value of largest size. A coupling is the size of eQVzz/h, for the isotope's tabulated quadrupole moment Q (Stone, IAEA, INDC(NDS)-0833, 2021). A site's number counts its element's sites in the structure's order."], "caution": "Some of these results are doubtful; see the notes after them.", "values": {"sites": {"La": {"Vzz_1e21_V_per_m2": 3.79, "asymmetry": 0.35, "Vzz_axis": "along c (towards a neighbouring Ni)", "isotope": "139La", "quadrupole_coupling_size_MHz": 18.9, "highest_NQR_line_MHz": 4.0}, "Ni1": {"Vzz_1e21_V_per_m2": -0.3, "asymmetry": 0.0, "isotope": "61Ni", "quadrupole_coupling_size_MHz": 1.18, "highest_NQR_line_MHz": 0.588}, "Ni2": {"Vzz_1e21_V_per_m2": -1.79, "asymmetry": 0.03, "isotope": "61Ni", "quadrupole_coupling_size_MHz": 7.0, "highest_NQR_line_MHz": 3.5}, "Ag": {"Vzz_1e21_V_per_m2": -0.22, "asymmetry": 0.0}, "Ge1": {"Vzz_1e21_V_per_m2": -9.4, "asymmetry": 0.0, "isotope": "73Ge", "quadrupole_coupling_size_MHz": 44.5, "highest_NQR_line_MHz": 7.42}, "Ge2": {"Vzz_1e21_V_per_m2": -9.51, "asymmetry": 0.0, "isotope": "73Ge", "quadrupole_coupling_size_MHz": 45.1, "highest_NQR_line_MHz": 7.51}, "Ge3": {"Vzz_1e21_V_per_m2": -1.47, "asymmetry": 0.66, "isotope": "73Ge", "quadrupole_coupling_size_MHz": 6.99, "highest_NQR_line_MHz": 1.12}}}, "structure": {"cell": {"a": 4.256, "c": 9.91}, "sites": [["La", "2g", 0, 0.5, 0.2571], ["Ni", "1a", 0, 0, 0], ["Ni", "2g", 0, 0.5, 0.6143], ["Ag", "1b", 0.5, 0.5, 0], ["Ge", "1c", 0.5, 0.5, 0.5], ["Ge", "1d", 0, 0, 0.5], ["Ge", "2g", 0, 0.5, 0.8566]], "relaxed_in": "r²SCAN", "starting_structure": "a calculated one from the Alexandria database"}, "ground_state": {"method": "r²SCAN", "program": "our DFT code", "energy_above_hull_meV_per_atom": 43, "magnetic_order": "none"}, "notes_on_the_results": {"notes": ["The gradient at Ni1 and Ni2 is less sure than the known error says. In our repeats of gradients over 0.3 × 10²¹ V/m² that passed our other checks, our DFT code's and VASP's sizes differed by over a quarter at 17 of 48 sites of Ni and 12 of 44 of Ir, against 4% of all others.", "At Ni1, Ni2, Ag, Ge1, Ge2 and Ge3, a coarser mesh of k-points may change the gradient by up to a quarter, or by 0.04 × 10²¹ V/m² where it is small."]}, "run_times": {"this_property": ["Our DFT code, r²SCAN single point with electric field gradients (10 atoms, 2,250 k-points): 45 s on 16 vCPUs (AMD EPYC).", "Our DFT code, r²SCAN single point with electric field gradients (10 atoms, 1,024 k-points): 77 s on 4 vCPUs (AMD EPYC).", "Together these used 17 vCPU-minutes."]}}